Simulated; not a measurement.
{"formula": "K2NaIrF6", "space_group": "Fm-3m", "property": "band gap", "method": {"name": "HSE06, without phonons or spin–orbit coupling, but for the values that name the coupling", "program": "dft", "known_error": "We have no test on such crystals, and in our tests on nine compounds of Pd, Pt or Ir without moments, none an oxide, fluoride or chloride, HSE06 missed the measured gap by 0.3 eV on average, either way."}, "notes": ["If this gap lies between the filled and the empty d levels of Ir, excitations within that shell can absorb light far below it.", "The change that spin–orbit coupling makes to the gap is from HSE06 made self-consistent with it."], "structure": {"cell": {"a": 8.38}, "sites": [["K", "8c", 0.25, 0.25, 0.25], ["Na", "4a", 0, 0, 0], ["Ir", "4b", 0.5, 0.5, 0.5], ["F", "24e", 0.2605, 0, 0]], "relaxed_in": "r²SCAN", "starting_structure": "a calculated one from the Materials Project"}, "values": {"band_gap_eV": 4.64, "gap_type": "direct", "valence_top_at": "X", "conduction_bottom_at": "X", "least_direct_gap_eV": 4.64, "band_gap_with_spin_orbit_eV": 4.35, "least_direct_gap_with_spin_orbit_eV": 4.35}, "ground_state": {"method": "r²SCAN", "program": "dft", "energy_above_hull_meV_per_atom": 0, "band_gap_eV": 2.99, "band_gap_with_spin_orbit_eV": 2.69, "magnetic_order": "none"}, "run_times": {"this_property": ["HSE06 single point (10 atoms, 4×4×4 k-mesh): 5 s on 16 vCPUs (AMD EPYC).", "HSE06 single point with band energies (10 atoms, 3×3×3 k-mesh, bands at 1 k-point): 6 s on 16 vCPUs (AMD EPYC).", "HSE06+SOC single point with band energies (10 atoms, 3×3×3 k-mesh, bands at 1 k-point): 50 s on 16 vCPUs (Intel Xeon).", "Together these used 16 vCPU-minutes."]}}